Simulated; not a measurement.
{"formula": "Hf2ZrCo", "space_group": "Cmcm", "property": "magnetic ground state among collinear orders", "method": {"name": "r²SCAN", "program": "dft", "known_error": "On metals of V to Ni other than oxides and halides in our tests, it told rightly whether a magnet has a net moment or is an antiferromagnet in 82 of 96, made strong magnets' net moments 14% too large on average, and gave moments to 13 of 22 that have no magnetic order. Its competing phases and elements may have used any of our builds. Put on one zero, their energies agreed within 0.13 meV per atom in nine of ten, but about one magnetic run in fifty ended in another state."}, "notes": ["The moments are spins alone, and a site's is that within a sphere whose radius is about 0.4 of its atom's shortest bond.", "The values with spin–orbit coupling rest on a further run, with no atom moved and the spins started along c. All the others leave it out.", "r²SCAN puts the magnetic metals Cr, Fe and Co too low in energy beside many of their compounds, so one that has been made can seem unstable, most of all where that element is among its competing phases.", "Plain r²SCAN's moments in the antiferromagnetic metals that we tested were about right where the measured ones are large, but 1 to 2 μB too high where those are about 2 μB or less. Plain r²SCAN also gives moments, small or large, to many metals that have no magnetic order."], "caution": "Some of these results are doubtful; see the notes after them.", "structure": {"cell": {"a": 3.233, "b": 10.943, "c": 8.804}, "sites": [["Hf", "8f", 0, 0.1363, 0.0589], ["Zr", "4c", 0, 0.4263, 0.25], ["Co", "4c", 0, 0.7333, 0.25]], "relaxed_in": "r²SCAN", "starting_structure": "a calculated one from the Alexandria database"}, "values": {"magnetic_order": "antiferromagnetic", "kind_of_order_is_decided_in_this_method": true, "net_moment_μB_per_formula_unit": 0.0, "site_moments_μB": {"Co": [0.84, -0.84]}, "with_spin_orbit": {"sizes_of_spin_moments_μB": {"Co": 0.84}}, "without_it_on_the_same_k_points": {"sizes_of_spin_moments_μB": {"Co": 0.84}}}, "ground_state": {"method": "r²SCAN", "program": "dft", "energy_above_hull_meV_per_atom": 68}, "notes_on_the_results": {"notes": ["Spins are parallel out to 4.70 Å, and opposed in all of the Co–Co pairs at 5.71 Å and in none at 6.47 Å. The spins form alternating (010) layers, 5.5 Å apart. DFT often gives a metal weak moments that the real one lacks, so this one's may not be real.", "This is the lowest state found from 11 collinear starts. With the two compared states relaxed and with the full k-points, this state lies 8.7 meV per Co below the state without moments."]}}